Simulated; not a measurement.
{"formula": "HgCdO2", "space_group": "R-3m", "property": "large polarons", "method": {"name": "r²SCAN, by Fröhlich's model and Feynman's solution of it, from the band masses, the Born charges and the vibrations at Γ", "program": "dft", "known_error": "In our tests on six simple semiconductors and halides, the electrons' coupling lay within 20% of the value that follows from measurements in five (listed by Devreese, arXiv:cond-mat/0004497) and was half of it in CuCl (whose measured phonon we took from memory), and holes, edges of d or f bands and compounds of Pb, Bi or Po weren't tested."}, "notes": ["Spin–orbit coupling is left out. Where an edge is made of the levels of Hg, other than s levels, it can change that carrier's mass severalfold, and the other values change with the mass.", "Masses are in electron masses, at the polar phonons' energy from each band edge, and α is the Fröhlich coupling. The model leaves out short-range forces, which can trap a carrier whatever its α.", "Here k is in the reciprocal vectors of the cell that is given.", "The remaining notes are on the crystal's structure and ground state.", "The gap of an oxide of Zn, Cd, In or tetravalent Sn in r²SCAN is often half the real one."], "caution": "Some of these results are doubtful; see the notes after them.", "structure": {"cell": {"a": 3.49, "c": 18.682}, "sites": [["Hg", "3a", 0, 0, 0], ["Cd", "3b", 0, 0, 0.5], ["O", "6c", 0, 0, 0.1057]], "relaxed_in": "r²SCAN", "starting_structure": "a calculated one from the Materials Project"}, "values": {"electron_frohlich_coupling": 0.817, "electron_polaron_binding_meV": 38, "electron_polaron_mass_m_e": 0.38, "hole_frohlich_coupling": null, "hole_polaron_binding_meV": null, "hole_polaron_mass_m_e": null, "mean_longitudinal_polar_phonon_meV": 47}, "ground_state": {"method": "r²SCAN", "program": "dft", "energy_above_hull_meV_per_atom": 0, "magnetic_order": "none"}, "notes_on_the_results": {"notes": ["ε∞ is 5.08 and ε₀ is 8.44, and 1/ε∞ − 1/ε₀, as a mean over directions, is 0.0789. The longitudinal polar modes that screen most lie between 23 and 85 meV. One mean stands for them only roughly.", "Electrons, at Γ: the conductivity mass is 0.33, and α uses ⟨√m⟩² = 0.34. Summed over the polar modes, α is 0.82, and with a mean phonon of 46 meV the length √(ħ/2mω) is 15.6 Å. The polaron is bound by 38.3 meV, and its mass is 0.38.", "Holes, at the zone-boundary point k = (0, 0.5, 1): the conductivity mass is 1.2, and α uses ⟨√m⟩² = 1.5. Summed over the polar modes, α is 1.72, and with a mean phonon of 46 meV the length √(ħ/2mω) is 7.5 Å. The polaron is bound by 81.1 meV, and its mass is 1.8. With the band's anisotropy, the coupling is taken to add to the polaron's mass as α = 2.18 would in a round band. By direction and band, the masses run from about 0.78 to 10 or more, so one mass stands for them only roughly. None of these numbers for the holes counts as a value, since in r²SCAN another valley at Γ, or a flat stretch of the band, lies within 0.05 eV of their edge, and the model leaves that out.", "With so narrow a calculated gap, ε∞ and a light band's mass can be far off, and the polarons' values with them."]}, "run_times": {"this_property": ["r²SCAN DFPT Γ-point phonons, permittivity and Born charges with their ground state (4 atoms, 432 k-points, 1,372-point k-mesh for the density and further k-points of its own for the field's response): 41 s on 16 vCPUs (AMD EPYC).", "r²SCAN single point with band energies, 4 runs (4 atoms, 432 k-points): from 5 s (bands at 56 k-points) to 5 s (bands at 3 k-points) on 4 vCPUs (AMD EPYC), summing to 20 s.", "Together these used 12 vCPU-minutes."]}}